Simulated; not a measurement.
{"material": "monolayer GeSe on Cu(110)", "family": "contacts to monolayer semiconductors", "design": {"channel": "GeSe", "contact": "Cu", "face": "(110)"}, "system": "monolayer GeSe on Cu(110)", "channel": "GeSe", "contact": "Cu", "contact_structure": "fcc", "contact_face": "(110)", "method": "One unstrained sheet on a slab of the contact, relaxed in r²SCAN+rVV10 by our DFT code, with 0.1 eV of Gaussian smearing, from a structure that the learned potential PET-MAD had chosen and relaxed. The Fermi level and the electrostatic potential are from r²SCAN+rVV10 single points in our DFT code. The work of separation is from r²SCAN+rVV10 single points on the whole and its two parts, in our DFT code. The free sheet's HSE06 band edges, from our DFT code, with corrections for spin–orbit coupling and the k-mesh from r²SCAN+rVV10 in VASP 6.6.1 (our patched build), are placed by the electrostatic potential at the sheet's innermost atoms. The values are the cells' weighted mean. The sheet can shift the work function even of this contact's underside, so that is taken from a single point on each bare slab, with the contact's atoms left in place, in r²SCAN+rVV10 in our DFT code. The change in the vacuum level is counted from that bare underside too, so it includes any change that the sheet makes by moving the contact's top atoms.", "check_against_measurements": {"summary": "Against published spectra of 18 monolayers on clean conductors (such as those of Bruix et al.), hole barriers were 0.20 eV off (root mean square, and 0.64 at worst), and the change from one channel to another 0.13 eV off, while three monolayer transistors' electron barriers (Xing et al. and Liu et al.) were 0.16 to 0.63 eV under the calculated ones. The change from one contact to another is much less sure: in those spectra it was 0.23 eV off, no better than predicting no change (0.20), and in devices, mostly of thicker flakes that were calculated as one sheet, it was 0.34 eV off against 0.42, a gain that rests on one laboratory's series, with only 5 of 14 large calculated changes measured at half their size or more. One more measured contact gave no result, as its relaxation didn't settle. A later comparison, with one spectrum each of MoSSe, WSSe, PtTe₂, phosphorene, arsenene and PbI₂ (such as that of Sakano et al.), was worse: their hole barriers were 0.38 eV off (0.73 for phosphorene), and a change of channel 0.41 eV, against 0.73 for predicting none. Beyond those, only the dichalcogenides of Mo and W, PtSe₂, InSe and GaSe were compared. The other properties, the metallic compounds and most of the other contacts weren't.", "properties": {"electron barrier": {"bar": "missed, with an error of 0.23 eV in a change of contact in spectra, against 0.20 for predicting no change, though it met the bar in devices and, over all the spectra, for a change of channel", "least_change_taken_as_resolved": "0.45 eV"}, "hole barrier": {"bar": "missed, with an error of 0.23 eV in a change of contact in spectra, against 0.20 for predicting no change, though it met the bar in devices and, over all the spectra, for a change of channel", "least_change_taken_as_resolved": "0.45 eV"}}, "failed": {"a barrier's change between two contacts, against spectra": "an error in a change of 0.23 eV, against a bar of 0.40 and 0.20 for predicting no change, though it beat that against devices"}}, "limits": "This is an ideal, clean and static contact to an undoped sheet, unlike a metal that is evaporated straight onto one. The free sheet's edges are moved rigidly, which leaves out the contact's screening of the gap and the mixing of their states. Barriers read from transistors can be far lower. Only pure Fe, Co and Ni have spin, and no charge density wave is looked for, though a contact's free top layer can relax into one. A thin slab's work function and the change in its vacuum level swing with its thickness, and the sheet can settle differently on each slab. Here the two slabs' changes are 0.15 eV apart (3.3% of the work function).", "caution": "Some of these results are doubtful; see the notes after them.", "definitions": "The electron barrier is the sheet's conduction edge less the Fermi level, and the hole barrier the Fermi level less its valence edge. The spacing is between the two facing planes of atoms. Each element of the sheet's lower face counts as a plane of its own, and the spacing is to the mean height of whichever lies lower. The work of separation parts the two without letting either relax.", "free_sheet": {"structure": "puckered", "lattice_A": [3.768, 4.628], "ionisation_energy_eV": 5.114, "electron_affinity_eV": 3.244}, "values": {"electron_barrier_eV": 0.937, "hole_barrier_eV": 0.933, "work_function_of_slab_underside_eV": 4.455, "vacuum_level_change_on_adding_sheet_eV": -0.155, "rigid_work_of_separation_J_per_m2": 1.901, "spacing_between_outer_planes_A": 1.842}, "cells": [{"contact_thickness": "7 planes", "contact_strains": [0.0113, -0.0384], "area_A2": 69.76, "weight": 0.5, "values": {"electron_barrier_eV": 0.932, "hole_barrier_eV": 0.938, "work_function_of_slab_underside_eV": 4.347, "vacuum_level_change_on_adding_sheet_eV": -0.082, "rigid_work_of_separation_J_per_m2": 1.887, "spacing_between_outer_planes_A": 1.842}, "largest_force_eV_per_A": 0.034, "structure_from_learned_potential": {"cell_A": [[-7.537, 0.0, 0.0], [-3.768, -9.256, 0.0], [0.0, 0.0, 26.468]], "symbols": ["Ge", "Ge", "Se", "Se", "Ge", "Ge", "Se", "Se", "Ge", "Ge", "Se", "Se", "Ge", "Ge", "Se", "Se", "Cu", "Cu", "Cu", "Cu", "Cu", "Cu", "Cu", "Cu", "Cu", "Cu", "Cu", "Cu", "Cu", "Cu", "Cu", "Cu", "Cu", "Cu", "Cu", "Cu", "Cu", "Cu", "Cu", "Cu", "Cu", "Cu", "Cu", "Cu", "Cu", "Cu", "Cu", "Cu", "Cu", "Cu", "Cu", "Cu", "Cu", "Cu", "Cu", "Cu", "Cu", "Cu", "Cu", "Cu", "Cu", "Cu", "Cu", "Cu", "Cu", "Cu", "Cu", "Cu", "Cu", "Cu", "Cu", "Cu"], "positions_A": [[-12.888, -5.557, 16.753], [-11.02, -3.2, 19.35], [-12.84, -4.99, 19.265], [-10.989, -2.842, 16.758], [-9.03, -5.013, 16.77], [-7.166, -3.271, 19.468], [-9.152, -4.928, 19.328], [-7.322, -3.079, 16.919], [-9.014, -1.214, 16.547], [-7.25, 1.188, 19.126], [-9.181, -0.438, 18.993], [-7.305, 1.993, 16.717], [-5.403, -0.506, 15.804], [-3.655, 1.124, 19.245], [-5.439, -0.47, 18.469], [-3.528, 2.17, 16.942], [-6.603, -2.298, 14.667], [-3.267, -1.163, 14.684], [-0.109, 0.042, 14.864], [-8.956, -5.797, 14.51], [-5.646, -4.61, 14.581], [-2.387, -3.522, 14.601], [-7.865, -8.052, 14.756], [-4.736, -6.934, 14.553], [-1.175, -1.724, 13.376], [-5.41, -0.563, 13.347], [-5.885, -8.69, 13.331], [-3.543, -5.214, 13.307], [-7.768, -4.026, 13.342], [-4.483, -2.881, 13.325], [-10.131, -7.56, 13.352], [-6.829, -6.36, 13.319], [-3.297, -1.157, 12.075], [-3.768, -9.256, 12.075], [-8.008, -8.099, 12.075], [-5.652, -4.628, 12.075], [-2.355, -3.471, 12.075], [-6.594, -2.314, 12.075], [-4.71, -6.942, 12.075], [-8.95, -5.785, 12.075], [-5.417, -0.578, 10.769], [-5.888, -8.677, 10.769], [-10.127, -7.52, 10.769], [-7.772, -4.049, 10.769], [-4.475, -2.892, 10.769], [-1.178, -1.735, 10.769], [-6.83, -6.363, 10.769], [-3.533, -5.206, 10.769], [0.0, 0.0, 9.506], [-8.008, -8.099, 9.506], [-4.71, -6.942, 9.506], [-2.355, -3.471, 9.506], [-6.594, -2.314, 9.506], [-3.297, -1.157, 9.506], [-8.95, -5.785, 9.506], [-5.652, -4.628, 9.506], [-5.888, -8.677, 8.18], [-10.127, -7.52, 8.18], [-6.83, -6.363, 8.18], [-4.475, -2.892, 8.18], [-1.178, -1.735, 8.18], [-5.417, -0.578, 8.18], [-3.533, -5.206, 8.18], [-7.772, -4.049, 8.18], [-8.008, -8.099, 7.0], [-4.71, -6.942, 7.0], [-8.95, -5.785, 7.0], [-6.594, -2.314, 7.0], [-3.297, -1.157, 7.0], [0.0, 0.0, 7.0], [-5.652, -4.628, 7.0], [-2.355, -3.471, 7.0]]}, "structure_after_dft": {"cell_A": [[-7.537, 0.0, 0.0], [-3.768, -9.256, 0.0], [0.0, 0.0, 26.468]], "symbols": ["Ge", "Ge", "Se", "Se", "Ge", "Ge", "Se", "Se", "Ge", "Ge", "Se", "Se", "Ge", "Ge", "Se", "Se", "Cu", "Cu", "Cu", "Cu", "Cu", "Cu", "Cu", "Cu", "Cu", "Cu", "Cu", "Cu", "Cu", "Cu", "Cu", "Cu", "Cu", "Cu", "Cu", "Cu", "Cu", "Cu", "Cu", "Cu", "Cu", "Cu", "Cu", "Cu", "Cu", "Cu", "Cu", "Cu", "Cu", "Cu", "Cu", "Cu", "Cu", "Cu", "Cu", "Cu", "Cu", "Cu", "Cu", "Cu", "Cu", "Cu", "Cu", "Cu", "Cu", "Cu", "Cu", "Cu", "Cu", "Cu", "Cu", "Cu"], "positions_A": [[-12.864, -5.527, 16.761], [-10.992, -3.261, 19.389], [-12.845, -5.019, 19.285], [-10.977, -2.858, 16.796], [-9.016, -4.984, 16.761], [-7.201, -3.326, 19.485], [-9.141, -5.016, 19.331], [-7.301, -3.056, 16.916], [-9.024, -1.203, 16.569], [-7.24, 1.194, 19.114], [-9.164, -0.454, 19.006], [-7.287, 2.002, 16.697], [-5.406, -0.508, 15.803], [-3.622, 1.164, 19.208], [-5.413, -0.462, 18.484], [-3.51, 2.18, 16.884], [-6.605, -2.298, 14.638], [-3.265, -1.158, 14.644], [-0.108, 0.028, 14.827], [-8.96, -5.799, 14.507], [-5.646, -4.613, 14.566], [-2.398, -3.522, 14.602], [-7.881, -8.063, 14.725], [-4.726, -6.929, 14.541], [-1.182, -1.731, 13.356], [-5.419, -0.557, 13.333], [-5.876, -8.684, 13.309], [-3.539, -5.21, 13.288], [-7.77, -4.029, 13.341], [-4.479, -2.88, 13.322], [-10.13, -7.554, 13.343], [-6.831, -6.361, 13.322], [-3.297, -1.157, 12.073], [-3.768, -9.256, 12.073], [-8.008, -8.099, 12.073], [-5.652, -4.628, 12.073], [-2.355, -3.471, 12.073], [-6.594, -2.314, 12.073], [-4.71, -6.942, 12.073], [-8.95, -5.785, 12.073], [-5.417, -0.578, 10.773], [-5.888, -8.677, 10.773], [-10.127, -7.52, 10.773], [-7.772, -4.049, 10.773], [-4.475, -2.892, 10.773], [-1.178, -1.735, 10.773], [-6.83, -6.363, 10.773], [-3.533, -5.206, 10.773], [0.0, 0.0, 9.514], [-8.008, -8.099, 9.514], [-4.71, -6.942, 9.514], [-2.355, -3.471, 9.514], [-6.594, -2.314, 9.514], [-3.297, -1.157, 9.514], [-8.95, -5.785, 9.514], [-5.652, -4.628, 9.514], [-5.888, -8.677, 8.189], [-10.127, -7.52, 8.189], [-6.83, -6.363, 8.189], [-4.475, -2.892, 8.189], [-1.178, -1.735, 8.189], [-5.417, -0.578, 8.189], [-3.533, -5.206, 8.189], [-7.772, -4.049, 8.189], [-8.008, -8.099, 7.01], [-4.71, -6.942, 7.01], [-8.95, -5.785, 7.01], [-6.594, -2.314, 7.01], [-3.297, -1.157, 7.01], [0.0, 0.0, 7.01], [-5.652, -4.628, 7.01], [-2.355, -3.471, 7.01]]}}, {"contact_thickness": "8 planes", "contact_strains": [0.0113, -0.0384], "area_A2": 69.76, "weight": 0.5, "values": {"electron_barrier_eV": 0.942, "hole_barrier_eV": 0.929, "work_function_of_slab_underside_eV": 4.563, "vacuum_level_change_on_adding_sheet_eV": -0.227, "rigid_work_of_separation_J_per_m2": 1.914, "spacing_between_outer_planes_A": 1.842}, "largest_force_eV_per_A": 0.021, "structure_from_learned_potential": {"cell_A": [[-7.537, 0.0, 0.0], [-3.768, -9.256, 0.0], [0.0, 0.0, 27.763]], "symbols": ["Ge", "Ge", "Se", "Se", "Ge", "Ge", "Se", "Se", "Ge", "Ge", "Se", "Se", "Ge", "Ge", "Se", "Se", "Cu", "Cu", "Cu", "Cu", "Cu", "Cu", "Cu", "Cu", "Cu", "Cu", "Cu", "Cu", "Cu", "Cu", "Cu", "Cu", "Cu", "Cu", "Cu", "Cu", "Cu", "Cu", "Cu", "Cu", "Cu", "Cu", "Cu", "Cu", "Cu", "Cu", "Cu", "Cu", "Cu", "Cu", "Cu", "Cu", "Cu", "Cu", "Cu", "Cu", "Cu", "Cu", "Cu", "Cu", "Cu", "Cu", "Cu", "Cu", "Cu", "Cu", "Cu", "Cu", "Cu", "Cu", "Cu", "Cu", "Cu", "Cu", "Cu", "Cu", "Cu", "Cu", "Cu", "Cu"], "positions_A": [[-14.682, -9.641, 18.063], [-12.821, -7.903, 20.763], [-14.806, -9.56, 20.62], [-12.976, -7.707, 18.214], [-11.007, -10.189, 18.048], [-9.134, -7.828, 20.642], [-10.955, -9.618, 20.558], [-9.107, -7.472, 18.053], [-11.059, -5.131, 17.096], [-9.314, -3.507, 20.543], [-11.096, -5.1, 19.765], [-9.183, -2.462, 18.24], [-7.132, -5.841, 17.843], [-5.369, -3.442, 20.424], [-7.302, -5.067, 20.291], [-5.422, -2.634, 18.015], [-6.622, -2.304, 15.846], [-3.302, -1.169, 15.802], [0.002, 0.019, 15.877], [-8.919, -5.792, 15.978], [-5.765, -4.585, 16.157], [-2.211, -3.424, 16.051], [-8.037, -8.15, 15.897], [-4.72, -6.926, 15.961], [-1.176, -1.733, 14.61], [-5.427, -0.585, 14.6], [-5.885, -8.654, 14.632], [-3.524, -5.191, 14.638], [-7.768, -4.062, 14.623], [-4.478, -2.932, 14.644], [-10.135, -7.51, 14.615], [-6.828, -6.353, 14.665], [-3.297, -1.157, 13.364], [-3.768, -9.256, 13.364], [-8.008, -8.099, 13.364], [-5.652, -4.628, 13.364], [-2.355, -3.471, 13.364], [-6.594, -2.314, 13.364], [-4.71, -6.942, 13.364], [-8.95, -5.785, 13.364], [-5.417, -0.578, 12.061], [-5.888, -8.677, 12.061], [-10.127, -7.52, 12.061], [-7.772, -4.049, 12.061], [-4.475, -2.892, 12.061], [-1.178, -1.735, 12.061], [-6.83, -6.363, 12.061], [-3.533, -5.206, 12.061], [0.0, 0.0, 10.783], [-8.008, -8.099, 10.783], [-4.71, -6.942, 10.783], [-2.355, -3.471, 10.783], [-6.594, -2.314, 10.783], [-3.297, -1.157, 10.783], [-8.95, -5.785, 10.783], [-5.652, -4.628, 10.783], [-5.888, -8.677, 9.504], [-10.127, -7.52, 9.504], [-6.83, -6.363, 9.504], [-4.475, -2.892, 9.504], [-1.178, -1.735, 9.504], [-5.417, -0.578, 9.504], [-3.533, -5.206, 9.504], [-7.772, -4.049, 9.504], [-8.008, -8.099, 8.185], [-4.71, -6.942, 8.185], [-8.95, -5.785, 8.185], [-6.594, -2.314, 8.185], [-3.297, -1.157, 8.185], [0.0, 0.0, 8.185], [-5.652, -4.628, 8.185], [-2.355, -3.471, 8.185], [-10.127, -7.52, 7.0], [-6.83, -6.363, 7.0], [-3.533, -5.206, 7.0], [-1.178, -1.735, 7.0], [-5.417, -0.578, 7.0], [-5.888, -8.677, 7.0], [-7.772, -4.049, 7.0], [-4.475, -2.892, 7.0]]}, "structure_after_dft": {"cell_A": [[-7.537, 0.0, 0.0], [-3.768, -9.256, 0.0], [0.0, 0.0, 27.763]], "symbols": ["Ge", "Ge", "Se", "Se", "Ge", "Ge", "Se", "Se", "Ge", "Ge", "Se", "Se", "Ge", "Ge", "Se", "Se", "Cu", "Cu", "Cu", "Cu", "Cu", "Cu", "Cu", "Cu", "Cu", "Cu", "Cu", "Cu", "Cu", "Cu", "Cu", "Cu", "Cu", "Cu", "Cu", "Cu", "Cu", "Cu", "Cu", "Cu", "Cu", "Cu", "Cu", "Cu", "Cu", "Cu", "Cu", "Cu", "Cu", "Cu", "Cu", "Cu", "Cu", "Cu", "Cu", "Cu", "Cu", "Cu", "Cu", "Cu", "Cu", "Cu", "Cu", "Cu", "Cu", "Cu", "Cu", "Cu", "Cu", "Cu", "Cu", "Cu", "Cu", "Cu", "Cu", "Cu", "Cu", "Cu", "Cu", "Cu"], "positions_A": [[-14.648, -9.596, 18.059], [-12.826, -7.96, 20.806], [-14.758, -9.632, 20.665], [-12.915, -7.706, 18.214], [-10.922, -10.116, 18.048], [-9.08, -7.892, 20.721], [-10.927, -9.645, 20.617], [-9.057, -7.483, 18.097], [-11.06, -5.136, 17.077], [-9.251, -3.454, 20.453], [-11.03, -5.086, 19.703], [-9.118, -2.411, 18.148], [-7.104, -5.862, 17.85], [-5.327, -3.413, 20.34], [-7.243, -5.057, 20.276], [-5.368, -2.632, 17.914], [-6.629, -2.3, 15.818], [-3.306, -1.16, 15.799], [-0.002, 0.012, 15.842], [-8.914, -5.788, 15.935], [-5.766, -4.604, 16.11], [-2.226, -3.43, 16.011], [-8.036, -8.142, 15.886], [-4.713, -6.938, 15.932], [-1.186, -1.73, 14.614], [-5.422, -0.579, 14.588], [-5.888, -8.656, 14.636], [-3.533, -5.189, 14.63], [-7.765, -4.06, 14.598], [-4.475, -2.924, 14.635], [-10.13, -7.508, 14.619], [-6.83, -6.357, 14.652], [-3.297, -1.157, 13.353], [-3.768, -9.256, 13.353], [-8.008, -8.099, 13.353], [-5.652, -4.628, 13.353], [-2.355, -3.471, 13.353], [-6.594, -2.314, 13.353], [-4.71, -6.942, 13.353], [-8.95, -5.785, 13.353], [-5.417, -0.578, 12.068], [-5.888, -8.677, 12.068], [-10.127, -7.52, 12.068], [-7.772, -4.049, 12.068], [-4.475, -2.892, 12.068], [-1.178, -1.735, 12.068], [-6.83, -6.363, 12.068], [-3.533, -5.206, 12.068], [0.0, 0.0, 10.792], [-8.008, -8.099, 10.792], [-4.71, -6.942, 10.792], [-2.355, -3.471, 10.792], [-6.594, -2.314, 10.792], [-3.297, -1.157, 10.792], [-8.95, -5.785, 10.792], [-5.652, -4.628, 10.792], [-5.888, -8.677, 9.523], [-10.127, -7.52, 9.523], [-6.83, -6.363, 9.523], [-4.475, -2.892, 9.523], [-1.178, -1.735, 9.523], [-5.417, -0.578, 9.523], [-3.533, -5.206, 9.523], [-7.772, -4.049, 9.523], [-8.008, -8.099, 8.204], [-4.71, -6.942, 8.204], [-8.95, -5.785, 8.204], [-6.594, -2.314, 8.204], [-3.297, -1.157, 8.204], [0.0, 0.0, 8.204], [-5.652, -4.628, 8.204], [-2.355, -3.471, 8.204], [-10.127, -7.52, 7.027], [-6.83, -6.363, 7.027], [-3.533, -5.206, 7.027], [-1.178, -1.735, 7.027], [-5.417, -0.578, 7.027], [-5.888, -8.677, 7.027], [-7.772, -4.049, 7.027], [-4.475, -2.892, 7.027]]}}], "notes_on_the_results": {"notes": ["in the first cell, the atoms of the sheet's two lowest planes lie from 1.17 to 2.29 Å over the contact's top plane, and the barriers are means over places that differ by up to 0.06 eV", "in the second cell, the atoms of the sheet's two lowest planes lie from 1.16 to 2.30 Å over the contact's top plane, and the barriers are means over places that differ by up to 0.09 eV", "a bond in the sheet has changed by over 10%, so the barriers only say where the free sheet's edges would lie"]}, "run_times": ["starting structure from the learned potential PET-MAD, 2 runs (72 to 80 atoms): 89 to 144 s each on 16 vCPUs (AMD EPYC).", "r²SCAN+rVV10 relaxation in our DFT code, 2 runs (72 to 80 atoms): 365 to 693 s each on 16 vCPUs (AMD EPYC).", "r²SCAN+rVV10 single point in our DFT code, 2 runs (72 to 80 atoms): 149 to 192 s each on 60 vCPUs (AMD EPYC, Intel Xeon).", "r²SCAN+rVV10 single points on the whole and its two parts in our DFT code, 2 runs (72 to 80 atoms): 376 to 392 s each on 16 vCPUs (AMD EPYC).", "single point in r²SCAN+rVV10, in our DFT code, 2 runs (56 to 64 atoms): 93 to 105 s each on 16 vCPUs (AMD EPYC, Intel Xeon)."]}